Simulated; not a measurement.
{"formula": "Sr3Fe2ScO9", "space_group": "P-3m1", "property": "magnetic moments under pressure", "method": {"name": "r²SCAN+U (U = 2.5 eV on Fe), from cells of slightly less and more volume with the shape and atoms relaxed, at 0 K", "program": "dft", "known_error": "In our tests of r²SCAN on three strongly magnetic metals, the net moment's fall with pressure was within 12% of the measured one in two of them, but three times too small in YFe₂, and in 29 crystals whose d ln m/d ln V was 1 or more, another meta-GGA found no magnetic order in half, and typically differed by a factor of two in the rest."}, "notes": ["The remaining notes are on the crystal's structure and ground state.", "r²SCAN+U can choose the wrong magnetic order, or give one to a crystal that really has none."], "caution": "The crystal's structure or ground state is in some doubt; see the notes after the results.", "values": {"log_moment_slope_with_log_volume": 0.6, "hydrostatic_bulk_modulus_GPa": 151}, "structure": {"cell": {"a": 5.511, "c": 6.757}, "sites": [["Sr", "1a", 0, 0, 0], ["Sr", "2d", "1/3", "2/3", 0.3266], ["Fe", "2d", "1/3", "2/3", 0.8346], ["Sc", "1b", 0, 0, 0.5], ["O", "3e", 0.5, 0, 0], ["O", "6i", 0.1734, 0.8266, 0.678]], "relaxed_in": "r²SCAN+U (U = 2.5 eV on Fe)", "starting_structure": "a calculated one from the Alexandria database"}, "ground_state": {"method": "r²SCAN+U", "program": "dft", "energy_above_hull_meV_per_atom": 25, "magnetic_order": "ferromagnetic"}, "notes_on_the_results": {"notes": ["With 2% less and more volume (steps of 0.02 in ln V), and the shape and atoms relaxed, in the same magnetic order, the pressure changes by +3.19 and −2.84 GPa, which is a bulk modulus of 151 GPa. Each 1% of volume changes a by 0.33% and c by 0.34%.", "The integral of the spin density's size, which is 0.55 μB per atom, changes by −1.09% when squeezed and by +1.29% when stretched, so d ln m/d ln V is 0.60. The net moment changes by −0.010 and +0.058 μB per formula unit.", "The remaining notes are on the crystal's structure and ground state.", "The Fe ions lie on a symmetry axis and, by a rough count from the net moment, may have their d level partly filled, and no run started from a Jahn–Teller distortion that alternates from ion to ion. So r²SCAN+U could have missed a gap that needs such a distortion, or an order of the orbitals or charges.", "The crystal comes out as a metal with its U, which suits insulators: a U favours moments, and an order of charges or orbitals that would open a gap can be missed."]}, "run_times": {"this_property": ["r²SCAN+U relaxation in a fixed cell, 5 runs (15 atoms, 486 k-points, spin-polarised): from 23 s (3 steps) to 31 s (4 steps) on 16 vCPUs (AMD EPYC), summing to 2.2 min."]}}